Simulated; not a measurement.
{"formula": "Am7O12", "space_group": "R-3", "property": "orbital make-up of the electronic states", "method": {"name": "r²SCAN, with Löwdin's projections of the states", "program": "our DFT code", "known_error": "In our tests on 61 crystals, our DFT code and VASP agreed within 0.05 eV on a centre and 1 point on a share nine times in ten, but another choice of orbitals often changes a share by 10 to 60% of itself, and typically moves a centre by 0.1 eV, or by 0.3 for an early metal's d and 0.7 for a metal's p."}, "notes": ["Our DFT code projects the states on free atoms' orbitals, made orthogonal by Löwdin's method, and our own script averages over energy, so counts and shares are approximate.", "A shell's centre is the mean energy of the middle 80% of its filled states, over all its element's atoms, and its marks are the means around their 10% and 90% points. Its count includes its share of the bonds, so a formally empty shell has one too.", "What a shell has below the lowest energy that is counted, as in the 2s bands of N, O and F, is left out, so its count can be short.", "Energies are from the Fermi level, and states are counted down to −12 eV. A shell may have gaps between its marks, so its centre is a mean and needn't be a level. Weight in a distant band can pull a mark far out, and the centre too.", "In reality the 5f states of Am are much changed by spin–orbit coupling and by correlation, which are left out, so their figures are only a rough guide.", "Densities of states are of both spins, and are converged to about 5%, except beside narrow peaks and in dips. Those at the Fermi level are averaged over about 0.1 eV, so beside a steep edge they take in its tail.", "The rest of the states lies in shells that aren't named, such as most elements' outer s, or in no orbital, as between the atoms. Most metals' empty p shells aren't projected on, so their neighbours' counts and shares take in part of that weight.", "The d shell of Am is wide enough to take in part of the neighbours' states, so its weight in the filled states and at the Fermi level can be too high.", "The remaining notes are on the crystal's structure and ground state.", "Nearly all the compounds of Am from which the hull is built are copies of like elements' compounds, so a missing competing phase is likelier than usual.", "A partly filled 5f shell has several states in r²SCAN, and a calculation can end in one that is up to 0.1 eV per atom above the lowest, with another gap and another ranking of the magnetic orders. In our tests against measurement, r²SCAN bound trivalent americium too weakly, by about 0.8 eV for each Am atom, and tetravalent by 0.4. So it can make americium divalent where it really isn't.", "r²SCAN can give a metal moments that are too large, or that the real one lacks, and can choose the wrong order."], "caution": "The crystal's structure or ground state is in some doubt; see the notes after the results.", "structure": {"cell": {"a": 10.171, "c": 9.513}, "sites": [["Am", "3a", 0, 0, 0], ["Am", "18f", 0.0472, 0.2562, 0.6544], ["O", "18f", 0.0326, 0.2234, 0.3993], ["O", "18f", 0.0416, 0.2119, 0.8933]], "relaxed_in": "r²SCAN", "starting_structure": "a guess, made by putting other elements into another crystal's structure, with its cell estimated from like compounds, by learned potentials and a fit to DFT's volumes"}, "values": {"filled_shells": {"Am 6d": {"electrons_per_atom": 1.2, "centre_eV": -4.43, "lower_mark_eV": -5.4, "upper_mark_eV": -2.7}, "Am 5f": {"electrons_per_atom": 6.1, "centre_eV": -1.18, "lower_mark_eV": -3.4, "upper_mark_eV": -0.4}, "O 2p": {"electrons_per_atom": 4.7, "centre_eV": -3.88, "lower_mark_eV": -5.1, "upper_mark_eV": -2.6}}, "states_at_the_fermi_level_per_eV_per_atom": 0.39, "mean_states_per_eV_per_atom_in_ranges_from_the_fermi_level": {"−1.5 to 0 eV": 1.31, "−0.3 to 0 eV": 0.72, "0 to 0.3 eV": 0.53, "0 to 1.5 eV": 0.35}, "shares_at_the_fermi_level_percent": {"Am 5f": 78, "O 2p": 17, "Am 6d": 3, "the rest": 2}, "states_at_the_fermi_level_per_eV_per_atom_of_its_element": {"Am 6d": 0.028, "Am 5f": 0.81, "O 2p": 0.11}}, "ground_state": {"method": "r²SCAN", "program": "our DFT code", "energy_above_hull_meV_per_atom": 0, "magnetic_order": "ferromagnetic"}, "notes_on_the_results": {"notes": ["Within 1.5 eV of the Fermi level the density of states, per eV and atom and averaged over about 0.1 eV, is highest (2.43) at −0.80 eV. It stays above half of that from −0.97 to −0.58 eV. Within 1.5 eV of the Fermi level it is lowest (0.000) at the upper end of that range.", "The remaining notes are on the crystal's structure and ground state.", "The ground state's moments on americium are the spins alone, without the orbital moments that spin–orbit coupling brings. The real moments on americium, and their order, may be quite different, or they may vanish.", "r²SCAN puts the filled 5f levels of americium too high and the empty ones too low, which can close a gap, and then makes its magnetic order unreliable. Such salts are usually insulators, so the real crystal may well have a gap.", "Spin–orbit coupling takes the ground state's density of states at the Fermi level from 0.39 to 0.55 per eV per atom. So large a change may come from a sharp peak, and is then unreliable."]}, "run_times": {"this_property": ["Our DFT code, r²SCAN single point with density of states (19 atoms, 6×6×6 k-mesh, 10×10×10 k-mesh for the density of states, spin-polarised): 2.4 min on 16 vCPUs (Intel Xeon)."]}}